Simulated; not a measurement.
{"formula": "BaH2", "space_group": "P6_3/mmc", "property": "Seebeck coefficient against doping and temperature", "of": {"carriers": "electrons"}, "method": {"name": "Boltzmann equation at a constant relaxation time, on HSE06's bands with spin–orbit coupling, as our own script fitted them to its levels and r²SCAN's", "program": "The DFT code and BoltzTraP2 26.3.1", "known_error": "In our only tests with gaps over 1 eV in r²SCAN, on three oxides and TiCoSb, whose gaps reach 2.2 eV, it fell short of all 14 measured coefficients, typically by a third."}, "notes": ["BoltzTraP2 interpolated the bands from 114 k-points that symmetry leaves distinct, and misses further points near the edges by about 2 meV.", "Each mass is that of one parabolic band with as many electrons and the same conductivity or Seebeck coefficient.", "The values without an axis are for grains of all orientations side by side.", "While one sign of carrier conducts, the coefficient depends on how the relaxation time changes with energy, and not on its length. The second set of values has scattering in proportion to the density of states, which in doped crystals missed measurements by more, nearly always falling short, and sometimes had the wrong sign.", "The highest power factor is sought among the dopings of 10¹⁷ to 10²¹ per cm³ that give the coefficient the carriers' own sign, and leave the Fermi level within 0.5 eV of the gap.", "Doping only moves the Fermi level in the static crystal's bands, which is crude at 10²¹ per cm³. Phonon drag and polarons are left out, and whether the crystal can be so doped or so heated isn't calculated.", "The remaining notes are on the crystal's structure and ground state.", "The gap in r²SCAN is typically 20 to 30% too narrow, by our tests."], "values": {"net_doping_per_cm3": [1e+18, 1e+19, 1e+20, 1e+21], "seebeck_coefficient_microvolt_per_K": {"300 K": [-499, -304, -130, -34], "600 K": [-594, -396, -207, -67], "900 K": [-648, -450, -257, -97]}, "seebeck_coefficient_with_scattering_by_density_of_states_microvolt_per_K": {"300 K": [-432, -243, -92, -17], "600 K": [-536, -340, -159, -36], "900 K": [-592, -394, -204, -55]}, "seebeck_coefficient_by_axis_microvolt_per_K": {"a": {"300 K": [-499, -304, -130, -33], "600 K": [-592, -395, -205, -65], "900 K": [-646, -448, -254, -94]}, "c": {"300 K": [-500, -305, -131, -36], "600 K": [-595, -398, -209, -70], "900 K": [-651, -453, -260, -101]}}, "conductivity_over_relaxation_time_1e18_per_ohm_m_s": {"300 K": [0.066, 0.66, 6.5, 58], "600 K": [0.064, 0.64, 6.3, 57], "900 K": [0.062, 0.62, 6.1, 56]}, "conductivity_over_relaxation_time_by_axis_1e18_per_ohm_m_s": {"a": {"300 K": [0.054, 0.54, 5.3, 46], "600 K": [0.052, 0.52, 5.1, 45], "900 K": [0.05, 0.5, 4.9, 44]}, "c": {"300 K": [0.089, 0.89, 8.8, 81], "600 K": [0.087, 0.87, 8.6, 81], "900 K": [0.085, 0.85, 8.4, 79]}}, "fermi_level_above_the_conduction_band_bottom_eV": {"300 K": [-0.08, -0.02, 0.07, 0.32], "600 K": [-0.22, -0.1, 0.04, 0.31], "900 K": [-0.38, -0.2, -0.01, 0.3]}, "conductivity_mass_in_electron_masses": {"300 K": [0.43, 0.43, 0.43, 0.49], "600 K": [0.44, 0.44, 0.45, 0.49], "900 K": [0.46, 0.46, 0.46, 0.51]}, "seebeck_mass_in_electron_masses": {"300 K": [1.0, 1.1, 1.1, 1.1], "600 K": [1.1, 1.1, 1.1, 1.1], "900 K": [1.1, 1.1, 1.1, 1.2]}, "highest_power_factor_over_relaxation_time_1e10_W_per_m_K2_s": {"300 K": 11, "600 K": 31, "900 K": 55}, "doping_at_that_power_factor_per_cm3": {"300 K": 1e+20, "600 K": 3e+20, "900 K": 5e+20}, "seebeck_coefficient_at_that_power_factor_microvolt_per_K": {"300 K": -130, "600 K": -131, "900 K": -135}, "gap_of_these_bands_eV": 2.66}, "structure": {"cell": {"a": 4.439, "c": 5.995}, "sites": [["Ba", "2c", "1/3", "2/3", 0.25], ["H", "2a", 0, 0, 0], ["H", "2d", "1/3", "2/3", 0.75]], "relaxed_in": "r²SCAN", "starting_structure": "a calculated one from the Materials Cloud three-dimensional crystals database, as copied in the data set Massive Atomic Diversity"}, "ground_state": {"method": "r²SCAN", "program": "dft", "energy_above_hull_meV_per_atom": 20, "magnetic_order": "none"}, "notes_on_the_results": {"notes": ["The bands are r²SCAN's, corrected by a fit to HSE06's own levels at 63 k-points. Near the edges the fit misses a point that is left out of it by about 1 meV, on average.", "The bands have a gap of 2.66 eV, against a gap of 2.28 eV in r²SCAN with spin–orbit coupling.", "Within 0.3 eV of their bottom, the conduction bands have minima at H (2 valleys) and at H (2 valleys, 0.02 eV higher). Valleys with a barrier of under 15 meV between them count as one.", "The remaining notes are on the crystal's structure and ground state.", "The crystal lies 20 meV per atom above another structure of this formula, a measured one (COD 8103886) in space group Pnma."]}, "run_times": {"this_property": ["r²SCAN+SOC single point with band energies, 3 runs (6 atoms, 100 k-points): from 8 s (bands at 15 k-points) to 15 s (bands at 32 k-points) on 4 vCPUs (Intel Xeon), summing to 37 s.", "r²SCAN+SOC single point with band energies (6 atoms, 100 k-points, bands at 74 k-points): 15 s on 16 vCPUs (Intel Xeon).", "Gaussian-process model of a hybrid's correction to the bands, 3 runs: 1 to 2 s each on 4 vCPUs (AMD EPYC), summing to 4 s.", "HSE06+SOC single point with band energies, 2 runs (6 atoms, 100 k-points, light settings): 38 s (bands at 28 k-points) and 45 s (bands at 20 k-points) on 16 vCPUs (Intel Xeon).", "BoltzTraP2, band interpolation and Boltzmann transport (6 atoms, 6 bands, 114 irreducible k-points): 6 s on 4 vCPUs (AMD EPYC).", "BoltzTraP2, band interpolation and search for valleys (6 atoms, 6 bands, 114 irreducible k-points): 4 s on 4 vCPUs (AMD EPYC).", "Together these used 30 vCPU-minutes."]}}